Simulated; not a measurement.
{"formula": "CaSc5Au6", "space_group": "Immm", "property": "optical response and colour of a metal", "method": {"name": "r²SCAN", "program": "dft", "known_error": "In our tests on 21 metals, its reflectance near 633 nm missed the measured one by 4 percentage points in the median, but by 19 to 28 in copper, TiN and AuAl₂, and in an earlier test by 38 in VN."}, "notes": ["The spectrum is that of independent particles, without local fields or spin–orbit coupling. The free electrons' damping isn't calculated, but taken as 0.1 eV. The transitions between bands are smeared by 0.1 eV, and their lifetimes, which would smooth peaks and dips, are left out.", "A reflectance is a flat surface's at normal incidence, and the colour is that of its mirror reflection in daylight. They and ε are means over polarisations. The film is free-standing and has that mean ε, and the sunlight is AM1.5G. The sphere is far smaller than the wavelength, and a value for a range is a mean over photon energy. The dip is the lowest clear local minimum from 390 to 750 nm, and its place is only rough.", "r²SCAN puts the filled d bands of Au too high, so any transitions from them begin too low, in a true metal by some tenths of an eV.", "The lowest plasmon is taken as the first energy at which ε₁ rises through zero with an ε₂ under 2, or under 5 if that zero is sharp. The strongest peak of energy loss can lie far higher. Over 8 eV ε₁ often grazes zero, so the plasmon can be many eV wide, and another zero could have counted. Its energy hasn't been tested against measurement."], "values": {"unscreened_plasma_energy_of_free_electrons_eV": 4.48, "least_unscreened_plasma_energy_over_polarisations_eV": 3.99, "polarisation_of_plasmon_and_onset": "along b", "lowest_plasmon_eV": 11.88, "interband_onset_eV": null, "reflectance_percent": {"450 nm": 30, "550 nm": 35, "633 nm": 51, "650 nm": 53}, "permittivity_at_633_nm": {"ε1": -3.6, "ε2": 6.4}, "dip_in_reflectance": {"wavelength_nm": 490, "reflectance_percent": 27}, "interband_ε2": {"0.5 eV": 88, "0.75 eV": 26, "1 eV": 14, "1.25 eV": 9.2, "1.5 eV": 7.0, "2 eV": 6.0, "3 eV": 7.7, "5 eV": 6.5}, "plasmonic_quality_−ε1/ε2_at_633_nm": 0.56, "colour_CIELAB": {"L*": 67, "a*": 13, "b*": 10, "C*": 16}, "sunlight_absorbed_by_an_opaque_piece_percent": 40, "daylight_through_a_10_nm_film_percent": 56, "width_of_hyperbolic_range_eV": 0.0, "absorption_of_a_small_sphere_in_water_um2_per_um3": {"400 to 700 nm": 28, "700 to 1350 nm": 8.2}, "mean_interband_ε2_from_800_to_2500_nm": 21}, "structure": {"cell": {"a": 4.812, "b": 6.906, "c": 14.39}, "sites": [["Ca", "2a", 0, 0, 0], ["Sc", "2d", 0.5, 0, 0.5], ["Sc", "4i", 0, 0, 0.3302], ["Sc", "4j", 0.5, 0, 0.1609], ["Au", "4h", 0, 0.2257, 0.5], ["Au", "8l", 0, 0.267, 0.1757]], "relaxed_in": "r²SCAN", "starting_structure": "a calculated one from the Alexandria database"}, "ground_state": {"method": "r²SCAN", "program": "dft", "energy_above_hull_meV_per_atom": 21, "magnetic_order": "none"}, "notes_on_the_results": {"notes": ["The free electrons' plasma energy is 4.48 eV (4.6 along a, 4.8 along b and 4.0 along c). The plasmon is given for light polarised along b, where the crystal conducts best. That polarisation's ε₁ first rises through zero at 2.30 eV, but with an ε₂ of 5.3 that is too damped to count as a plasmon. The lowest zero that is sharp, or has little loss, is the plasmon at 11.88 eV.", "Up to 8 eV, the mean ε₂ of the transitions between bands has local peaks of 8.6 at 4.3 eV and 11 at 5.8 eV. For light polarised along b, the ε₂ of the transitions between bands is already over 1 at 0.3 eV, the lowest energy that is looked at, so no onset is given. A clear window, in which it stays under 1 just above the plasmon, is looked for only where the plasmon lies under 5 eV.", "At 633 nm, depending on the polarisation, it reflects 49% along a, 51% along b and 52% along c, a contrast of 2 points by the unrounded values.", "Between 0.5 and 5 eV, a small sphere of it in water absorbs with its most prominent peak at 2.12 eV, where its cross-section for each volume is 36 μm² per μm³ and ε is −1.9 + 5.5i. By 5 eV that cross-section has risen further, to 48. The sphere's plasmon needs ε₁ near −3.5 and a small ε₂.", "From 5.95 eV to 6.14 eV, ε₁ is negative for one polarisation and positive for another. But to count as hyperbolic it has to be larger in size than ε₂ in both, and no such range is 0.05 eV wide. Within that stretch it comes nearest at 6.04 eV, where ε is −2.0 + 9.7i along a, 0.40 + 9.0i along b and −1.7 + 9.1i along c."]}, "run_times": {"this_property": ["r²SCAN single point with independent-particle optics (12 atoms, 243 k-points, 191 bands, k·p interpolation between the k-points): 3.2 min on 4 vCPUs (Intel Xeon)."]}}